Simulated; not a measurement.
{"formula": "K4HI2Cl", "space_group": "P2/m", "property": "Bader charges", "method": {"name": "r²SCAN+rVV10, with Bader's analysis of the density", "program": "our DFT code", "known_error": "In our tests on over 100 crystals, our DFT code's and VASP's mean charges of an element differed by 0.01 e in the median, and by about 0.3 e at most, in perchlorates, where our DFT code's match a calculation with all the electrons."}, "notes": ["A Bader charge is not an oxidation state: in a salt it's usually smaller, and in an alloy it also counts how the atoms share the space.", "Our own script averages the atoms' charges, and gives any maximum of the density on a bond between two like atoms of a non-metal or metalloid to those atoms.", "The values leave out spin–orbit coupling.", "The remaining notes are on the crystal's structure and ground state.", "The gap in r²SCAN+rVV10 is typically 20 to 30% too narrow, by our tests."], "structure": {"cell": {"a": 7.965, "b": 4.603, "c": 8.045, "beta": 109.18}, "sites": [["K", "2m", 0.2538, 0, 0.787], ["K", "2n", 0.2303, 0.5, 0.2106], ["H", "1a", 0, 0, 0], ["I", "1f", 0, 0.5, 0.5], ["I", "1g", 0.5, 0, 0.5], ["Cl", "1e", 0.5, 0.5, 0]], "relaxed_in": "r²SCAN+rVV10", "starting_structure": "a calculated one from the Alexandria database"}, "values": {"mean_charges_e": {"K": 0.82, "H": -0.8, "I": -0.82, "Cl": -0.86}, "mean_basin_volumes_Å3": {"K": 23.3, "H": 28.4, "I": 58.1, "Cl": 40.3}}, "ground_state": {"method": "r²SCAN+rVV10", "program": "our DFT code", "energy_above_hull_meV_per_atom": 43, "magnetic_order": "none"}, "run_times": {"this_property": ["Our DFT code, r²SCAN+rVV10 single point with Bader charges (8 atoms, 128 k-points): 34 s on 4 vCPUs (Intel Xeon)."]}}